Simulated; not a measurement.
{"formula": "Ba3Au4P2", "space_group": "C2/m", "property": "electric field gradients and quadrupole couplings", "method": {"name": "r²SCAN+rVV10", "program": "dft", "known_error": "These runs use's own PAW data, which differ from the ground state's."}, "notes": ["The gradients are for atoms at rest. Vzz is the tensor's principal value of largest size. A coupling is the size of eQVzz/h, for the isotope's tabulated quadrupole moment Q (Stone, IAEA, INDC(NDS)-0833, 2021). A site's number counts its element's sites in the structure's order.", "Spin–orbit coupling is left out, which can move the gradients at and beside Au. In our tests it moved some heavy elements' by next to nothing, and Bi's in Bi₂Se₃ by over half."], "caution": "Some of these results are doubtful; see the notes after them.", "structure": {"cell": {"a": 11.875, "b": 4.476, "c": 9.079, "beta": 102.62}, "sites": [["Ba", "2a", 0, 0, 0], ["Ba", "4i", 0.3349, 0, 0.3372], ["Au", "4i", 0.0591, 0, 0.3784], ["Au", "4i", 0.2841, 0, 0.9295], ["P", "4i", 0.3929, 0, 0.7166]], "relaxed_in": "r²SCAN+rVV10", "starting_structure": "a calculated one from the Alexandria database"}, "values": {"sites": {"Ba1": {"Vzz_1e21_V_per_m2": -7.9, "asymmetry": 0.66, "isotope": "137Ba", "quadrupole_coupling_size_MHz": 45.1, "highest_NQR_line_MHz": 24.1}, "Ba2": {"Vzz_1e21_V_per_m2": -8.04, "asymmetry": 0.48, "isotope": "137Ba", "quadrupole_coupling_size_MHz": 45.9, "highest_NQR_line_MHz": 23.8}, "Au1": {"Vzz_1e21_V_per_m2": 53.8, "asymmetry": 0.35, "Vzz_axis": "at 90° to its shortest bond (to P)", "isotope": "197Au", "quadrupole_coupling_size_MHz": 712, "highest_NQR_line_MHz": 363}, "Au2": {"Vzz_1e21_V_per_m2": 48.9, "asymmetry": 0.49, "Vzz_axis": "at 90° to its shortest bond (to P)", "isotope": "197Au", "quadrupole_coupling_size_MHz": 647, "highest_NQR_line_MHz": 336}, "P": {"Vzz_1e21_V_per_m2": -6.71, "asymmetry": 0.21}}}, "ground_state": {"method": "r²SCAN+rVV10", "program": "dft", "energy_above_hull_meV_per_atom": 28, "magnetic_order": "none"}, "notes_on_the_results": {"notes": ["By Löwdin's projections in the DFT code, Au1's d orbitals hold 9.63 electrons, and dxy + dx²−y² − (dxz + dyz)/2 − dz² is −0.04, with z along the axis of Vzz; Au2's d orbitals hold 9.68 electrons, and dxy + dx²−y² − (dxz + dyz)/2 − dz² is −0.02, with z along the axis of Vzz. These counts move charge from anions to cations, so they compare only between sites with like neighbours, and to about 0.03 electron. A positive imbalance makes Vzz more positive, but uneven p orbitals, which aren't counted, often outweigh it.", "The gradient at Au1 and Au2 is less sure than the known error says. Those of linear gold(I) were 11 to 38% too small, and those of square-planar gold(III) up to 1.9 mm/s off, most of all where the measured one is near zero.", "At Ba1, Ba2 and P, a coarser mesh of k-points may change the gradient by up to a quarter, or by 0.04 × 10²¹ V/m² where it is small."]}, "run_times": {"this_property": ["r²SCAN+rVV10 single point with electric field gradients (9 atoms, 1,728 k-points): 58 s on 16 vCPUs (Intel Xeon).", "r²SCAN+rVV10 single point with electric field gradients on a coarser k-mesh as a check (9 atoms, 810 k-points): 2.2 min on 4 vCPUs (Intel Xeon).", "r²SCAN+rVV10 single point (9 atoms, 432 k-points): 20 s on 16 vCPUs (AMD EPYC).", "Together these used 30 vCPU-minutes."]}}